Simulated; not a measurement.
{"formula": "SrWON2", "space_group": "Pmc2_1", "property": "effective masses", "method": {"name": "r²SCAN without spin–orbit coupling or phonons, as the bare bands' conductivity masses, averaged over each edge's carriers at 300 K", "program": "The DFT code and BoltzTraP2 26.3.1"}, "notes": ["A carrier's mass is the harmonic mean over directions.", "The distance to the next band is the least at one k-point, among the states within 0.1 eV of the edge.", "Spin–orbit coupling on its heavy atoms can change the masses markedly.", "Coordinates of k are in the reciprocal axes of the conventional cell."], "caution": "Some of these results are doubtful; see the notes after them.", "structure": {"cell": {"a": 3.885, "b": 5.75, "c": 5.807}, "sites": [["Sr", "2b", 0.5, 0.2706, 0], ["W", "2a", 0, 0.2269, 0.5101], ["O", "2a", 0, 0.4936, 0.1875], ["N", "2a", 0, 0.0124, 0.7348], ["N", "2b", 0.5, 0.2545, 0.4553]], "relaxed_in": "r²SCAN", "starting_structure": "a calculated one from the Open Quantum Materials Database"}, "values": {"electron_mass_mₑ": 0.51, "electron_masses_by_direction_mₑ": {"along a": 0.23, "along c": 0.88, "along b": 2.2}, "electron_density_of_states_mass_mₑ": 0.73, "effective_density_of_conduction_states_at_300_K_per_cm3": 1.6e+19, "conduction_bottom_at": "Γ", "distance_to_the_next_conduction_band_eV": 0.62, "hole_mass_mₑ": 1.3, "hole_masses_by_direction_mₑ": {"along a": 1.0, "along c": 1.5, "along b": 1.5}, "hole_density_of_states_mass_mₑ": 3.5, "effective_density_of_valence_states_at_300_K_per_cm3": 1.6e+20, "valence_top_at": "zone-boundary point k = (0.5, 0, 0)", "distance_to_the_next_valence_band_eV": 0.0}, "ground_state": {"method": "r²SCAN", "program": "dft", "energy_above_hull_meV_per_atom": 30, "magnetic_order": "none"}, "notes_on_the_results": {"notes": ["The gap of these bands, 0.65 eV, is well under HSE06's with spin–orbit coupling, 1.16, so a light band's mass is probably too light.", "The remaining notes are on the crystal's structure and ground state.", "The crystal's relaxation began in space group Pmc2_1 with 20 atoms in the primitive cell, and ended within 0.03 Å of a smaller cell in that group.", "The crystal lies 30 meV per atom above another structure of this formula, one from OQMD in space group P1.", "At its size, the gap in r²SCAN is typically 20 to 40% too narrow, by our tests, and can be under half the real one."], "on_the_method": {"known_error": "These bands' gap is far from HSE06's, which our tests don't cover, and a light band's mass can then be off by a factor of two or more."}}, "run_times": {"this_property": ["r²SCAN single point with band energies (10 atoms, 160 k-points, bands at 81 k-points): 28 s on 4 vCPUs (Intel Xeon).", "r²SCAN single point with band energies, 5 runs (10 atoms, 160 k-points): from 7 s to 24 s (both of those: bands at 320 k-points) on 16 vCPUs, summing to 75 s.", "BoltzTraP2, band interpolation and Boltzmann transport (10 atoms, 3 bands, 737 irreducible k-points): 35 s on 4 vCPUs (AMD EPYC).", "Together these used 24 vCPU-minutes."]}}